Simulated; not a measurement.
{"formula": "MnS2", "space_group": "P2_1/m", "property": "Bader charges", "method": {"name": "r²SCAN+rVV10, with Bader's analysis of the density", "program": "our DFT code", "known_error": "In our tests on over 100 crystals, our DFT code's and VASP's mean charges of an element differed by 0.01 e in the median, and by about 0.3 e at most, in perchlorates, where our DFT code's match a calculation with all the electrons."}, "notes": ["A Bader charge is not an oxidation state: in a salt it's usually smaller, and in an alloy it also counts how the atoms share the space.", "Our own script averages the atoms' charges, and gives any maximum of the density on a bond between two like atoms of a non-metal or metalloid to those atoms.", "The remaining notes are on the crystal's structure and ground state.", "A non-collinear magnetic order, of which none was calculated, may be lower.", "Without a U, the gap in r²SCAN+rVV10 of a compound with moments on an open d shell can be several times too narrow.", "r²SCAN+rVV10 can choose the wrong magnetic order, or give one to a crystal that really has none."], "values": {"mean_charges_e": {"Mn": 1.33, "S": -0.67}, "mean_basin_volumes_Å3": {"Mn": 8.8, "S": 23.3}}, "structure": {"cell": {"a": 5.745, "b": 3.342, "c": 6.084, "beta": 108.36}, "sites": [["Mn", "2e", 0.2455, 0.25, 0.4991], ["S", "2e", 0.5095, 0.25, 0.2749], ["S", "2e", 0.9934, 0.25, 0.7332]], "relaxed_in": "r²SCAN+rVV10", "starting_structure": "a calculated one from the Alexandria database"}, "ground_state": {"method": "r²SCAN+rVV10", "program": "our DFT code", "energy_above_hull_meV_per_atom": 0, "magnetic_order": "antiferromagnetic"}, "notes_on_the_results": {"notes": ["The remaining notes are on the crystal's structure and ground state.", "The crystal's structure is within 0.1 Å of space group R-3m.", "The crystal's relaxation began in space group P-1 with 12 atoms in the primitive cell, and ended within 0.03 Å of the higher symmetry of space group P2_1/m."]}, "run_times": {"this_property": ["Our DFT code, r²SCAN+rVV10 single point with Bader charges (24 atoms, 96 k-points, spin-polarised): 1.8 min on 16 vCPUs (Intel Xeon)."]}}